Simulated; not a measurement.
{"material": "amorphous WO₃", "nominal_atomic_percent": {"O": 75.0, "W": 25.0}, "how_its_cells_were_made": "The learned potential PET-MAD-S 1.6 cooled 6 melts of about 100 atoms (starting temperature 3800 to 4300 K) at 83 to 94 K/ps, with its pressure corrected to DFT's, to 45% of their starting temperature, and then to 300 K in a few ps. VASP, in r²SCAN+rVV10 without spin, then relaxed each glass's atoms and volume at 0 K. Springs kept the hot anions from pairing. So fast a quench leaves more disorder than a real glass has, and the composition may really crystallise or unmix.", "cell": "Number 6 of 6. One cell's values scatter about the glass's.", "atoms_in_the_cell": {"O": 75, "W": 25}, "structure": {"method": "A learned potential's quench, last relaxed in r²SCAN+rVV10 by our DFT code.", "cubic_cell_side_angstrom": 12.645, "positions_angstrom": {"O": [[1.0, 7.2, 9.48], [0.06, 7.73, 3.92], [0.97, 2.03, 9.88], [8.8, 2.34, 9.28], [3.31, 2.02, 10.76], [10.7, 6.61, 8.88], [8.23, 7.88, 4.41], [2.34, 4.83, 8.01], [11.18, 7.85, 6.12], [6.08, 2.69, 9.44], [9.55, 6.34, 11.75], [12.01, 10.94, 10.61], [6.72, 1.79, 4.33], [10.33, 3.72, 11.4], [1.46, 5.71, 5.19], [11.18, 1.17, 10.17], [7.36, 2.71, 1.7], [11.75, 12.0, 0.79], [5.87, 1.05, 11.26], [4.76, 1.92, 2.23], [8.32, 0.02, 11.21], [4.23, 4.58, 10.15], [0.86, 2.57, 3.28], [12.24, 3.88, 4.93], [7.85, 2.83, 11.49], [10.61, 7.05, 1.46], [1.36, 8.36, 6.28], [2.29, 5.63, 0.58], [5.03, 3.38, 12.5], [9.07, 11.54, 0.85], [6.72, 10.54, 12.0], [1.33, 0.24, 11.8], [9.22, 10.33, 10.44], [9.39, 9.1, 8.29], [10.21, 6.01, 4.2], [8.95, 8.97, 12.61], [0.03, 0.22, 7.86], [7.39, 0.43, 8.67], [12.59, 5.92, 7.06], [11.09, 3.37, 2.46], [1.62, 4.11, 11.34], [10.35, 11.22, 3.2], [7.2, 5.14, 12.53], [12.55, 2.37, 12.49], [8.16, 5.03, 9.84], [0.83, 7.76, 1.6], [10.6, 1.8, 7.67], [12.31, 4.92, 10.04], [10.99, 8.4, 10.75], [12.16, 4.67, 0.59], [7.84, 2.55, 6.71], [9.37, 0.1, 6.4], [9.27, 4.25, 0.92], [0.08, 3.22, 7.74], [8.02, 6.35, 2.16], [2.08, 3.44, 5.6], [0.26, 10.3, 2.84], [10.6, 11.56, 8.33], [8.81, 0.71, 2.78], [2.65, 2.6, 0.66], [11.95, 9.15, 8.41], [10.49, 8.76, 3.27], [11.48, 0.93, 2.92], [11.49, 9.28, 0.66], [12.4, 6.88, 12.07], [9.7, 2.45, 4.51], [11.85, 1.14, 5.39], [1.35, 10.29, 0.01], [5.6, 4.64, 2.0], [8.07, 4.19, 3.48], [0.72, 5.31, 2.76], [3.12, 4.07, 2.99], [8.67, 6.72, 6.98], [11.59, 11.05, 5.81], [10.2, 1.61, 0.68]], "W": [[0.69, 6.03, 0.98], [11.21, 12.51, 6.56], [0.29, 11.5, 12.13], [4.77, 3.07, 10.67], [4.14, 3.31, 1.52], [10.33, 7.86, 12.45], [0.29, 7.24, 5.63], [8.03, 2.28, 3.39], [12.12, 8.88, 2.38], [7.41, 4.67, 1.73], [1.53, 4.08, 3.91], [9.36, 7.21, 3.32], [1.54, 2.45, 11.66], [10.84, 10.11, 9.33], [8.65, 1.44, 7.69], [12.2, 6.62, 10.15], [10.86, 3.24, 0.51], [10.33, 12.45, 2.04], [1.11, 4.47, 6.92], [7.35, 1.39, 10.39], [10.01, 7.58, 7.53], [11.45, 2.5, 4.03], [8.37, 10.91, 11.93], [12.14, 1.68, 8.84], [8.63, 4.59, 11.4]]}}, "density": {"method": "The volume that VASP's r²SCAN+rVV10 gave after the learned potential's quench.", "known_error": "It was 4% from the measured density (root mean square) in 45 oxide glasses and dense films.", "caution": "Some of these results are doubtful; see the notes after them.", "g_per_cm3": 4.76, "notes_on_the_results": {"caution": ["In this cell, 21% of the volume lies over 2.2 Å from any atom, where silica's cells have under 10%. Such holes can put the density, the conductivity and the dielectric constants far under a dense film's."]}}, "thermal_conductivity": {"method": "Calculated by the harmonic theory of Allen and Feldman, in r²SCAN+rVV10 without spin, by our plane-wave PAW DFT code. That relaxed the cell's atoms again at its volume, to 0.003 eV/Å, and found its force constants by perturbation theory, at 500 eV and Γ. They were interpolated to 4×4×4 wavevectors, with the long-ranged forces of the Born charges. A mode's diffusivity sums its couplings to the others by the heat flux, and we gave that sum's delta function a Gaussian's standard deviation of 1.1 meV, which is four spacings of the lower half of the modes. The modes have Bose–Einstein statistics, and the structure is frozen at every temperature. Anharmonicity, the long free paths of sound waves, any electrons' heat and a film's interfaces are left out.", "known_error": "It usually reads low, and it failed its check on films. For about 55 bulk oxide glasses at room temperature, it gave a median 0.8 of the measured value, and 0.65 to 1.1 for eight in ten. About a quarter of those were measured as diffusivities, which we multiplied by our own heat capacities. For 19 oxide and nitride films the median was 0.8 too, but that range was 0.5 to 1.6, and it predicted the changes between one laboratory's films no better than assuming none. In–Zn and In–Ga–Zn oxides read 0.45 to 0.75, and no oxide of Hf or Zr could be checked. Other temperatures are nearly unchecked, and the cold values can be much lower still, as Si₃N₄'s was at 100 K.", "at_300_k_w_per_m_k": 0.336, "along_x_y_and_z_at_300_k_w_per_m_k": [0.268, 0.351, 0.388], "by_temperature_w_per_m_k": {"100 K": 0.185, "150 K": 0.242, "200 K": 0.283, "250 K": 0.313, "300 K": 0.336, "400 K": 0.367, "500 K": 0.386, "600 K": 0.398}}, "dielectric_response": {"method": "Perturbation theory in r²SCAN+rVV10 by our DFT code, on a shifted 2×2×2 mesh, with the ions' part from the harmonic modes at Γ. One soft mode can dominate that part in a cell.", "known_error": "These weren't themselves checked against measurements. In 356 oxide cells both constants were a median 2% above those of a method in VASP, whose static constant erred by about 25% against measured oxides. That one was 1.6 to 1.8 times too high for five of nine films with much La or Zr, and only 0.4 to 0.6 of the four highest measured constants, those of Nb₂O₅, SrTa₂O₆, LaLuO₃ and a bismuth borate.", "electronic_dielectric_constant": 3.0, "static_dielectric_constant": 18.3, "mean_born_charges_e": {"O": -1.8, "W": 5.41}}, "run_times": ["r²SCAN+rVV10 relaxation, perturbation theory with a field and Allen–Feldman sums in our DFT code (100 atoms): 2,142 s on 16 vCPUs (AMD EPYC)."]}